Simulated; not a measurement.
{"formula": "CuRuO3", "space_group": "Im-3", "property": "orbital make-up of the electronic states", "method": {"name": "r²SCAN+U (U = 3 eV on Cu), with Löwdin's projections of the states", "program": "our DFT code", "known_error": "In our tests on eleven compounds of Cr to Ni, VASP's U, which acts on other orbitals than our DFT code's, gave the d states 1 to 9 points more of the valence edge, in one made the lowest empty state another band's, and moved the d states' centre up by up to 0.4 eV and the anion's p down by up to 0.6 in the five where those were compared, while another choice of orbitals often changes a share by 10 to 60% of itself."}, "notes": ["Our DFT code projects the states on free atoms' orbitals, made orthogonal by Löwdin's method, and our own script averages over energy, so counts and shares are approximate.", "A shell's centre is the mean energy of the middle 80% of its filled states, over all its element's atoms, and its marks are the means around their 10% and 90% points. Its count includes its share of the bonds, so a formally empty shell has one too.", "What a shell has below the lowest energy that is counted, as in the 2s bands of N, O and F, is left out, so its count can be short.", "Energies are from the Fermi level, and states are counted down to −12 eV. A shell may have gaps between its marks, so its centre is a mean and needn't be a level. Weight in a distant band can pull a mark far out, and the centre too.", "The U lowers the filled states of the shell that it acts on and raises the empty ones, so these figures depend on its size.", "Densities of states are of both spins, and are converged to about 5%, except beside narrow peaks and in dips. Those at the Fermi level are averaged over about 0.1 eV, so beside a steep edge they take in its tail.", "The rest of the states lies in shells that aren't named, such as most elements' outer s, or in no orbital, as between the atoms. Most metals' empty p shells aren't projected on, so their neighbours' counts and shares take in part of that weight.", "The remaining notes are on the crystal's structure and ground state.", "r²SCAN+U can choose the wrong magnetic order, or give one to a crystal that really has none."], "caution": "The crystal's structure or ground state is in some doubt; see the notes after the results.", "structure": {"cell": {"a": 7.389}, "sites": [["Cu", "2a", 0, 0, 0], ["Cu", "6b", 0, 0.5, 0.5], ["Ru", "8c", 0.25, 0.25, 0.25], ["O", "24g", 0, 0.1769, 0.3094]], "relaxed_in": "r²SCAN+U (U = 3 eV on Cu)", "starting_structure": "a calculated one from the Open Quantum Materials Database"}, "values": {"filled_shells": {"Cu 3d": {"electrons_per_atom": 9.4, "centre_eV": -3.79, "lower_mark_eV": -6.6, "upper_mark_eV": -1.3}, "Ru 4d": {"electrons_per_atom": 5.9, "centre_eV": -4.06, "lower_mark_eV": -7.8, "upper_mark_eV": -0.6}, "O 2p": {"electrons_per_atom": 4.9, "centre_eV": -4.92, "lower_mark_eV": -7.6, "upper_mark_eV": -1.8}}, "states_at_the_fermi_level_per_eV_per_atom": 0.26, "mean_states_per_eV_per_atom_in_ranges_from_the_fermi_level": {"−1.5 to 0 eV": 0.57, "−0.3 to 0 eV": 0.24, "0 to 0.3 eV": 0.29, "0 to 1.5 eV": 0.41}, "shares_at_the_fermi_level_percent": {"Ru 4d": 65, "O 2p": 28, "Cu 3d": 3, "the rest": 4}, "states_at_the_fermi_level_per_eV_per_atom_of_its_element": {"Cu 3d": 0.038, "Ru 4d": 0.83, "O 2p": 0.12}}, "ground_state": {"method": "r²SCAN+U", "program": "our DFT code", "energy_above_hull_meV_per_atom": 89, "magnetic_order": "ferrimagnetic"}, "notes_on_the_results": {"notes": ["Within 1.5 eV of the Fermi level the density of states, per eV and atom and averaged over about 0.1 eV, is highest (1.20) at −1.35 eV. It stays above half of that from −1.88 to −1.12 eV, which reaches beyond those 1.5 eV. Within 1.5 eV of the Fermi level it is lowest (0.060) at +1.45 eV.", "The remaining notes are on the crystal's structure and ground state.", "The electrons with a U may settle in several states, and this is the lowest that a search found in this cell.", "The crystal comes out as a metal with its U, which suits insulators: a U favours moments, and an order of charges or orbitals that would open a gap can be missed.", "The ground state leaves out spin–orbit coupling, which is strong on Ru, and can change or remove the moments, and with them the order and any gap."]}, "run_times": {"this_property": ["Our DFT code, r²SCAN+U single point with density of states (20 atoms, 7×7×7 k-mesh, 13×13×13 k-mesh for the density of states, spin-polarised): 48 s on 16 vCPUs (AMD EPYC)."]}}